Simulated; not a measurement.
{"formula": "PbO", "space_group": "Pbcm", "property": "large polarons", "method": {"name": "r²SCAN+rVV10, by Fröhlich's model and Feynman's solution of it, from the band masses, the Born charges and the vibrations at Γ, with the response to a field in r²SCAN", "program": "dft", "known_error": "In our tests on six simple semiconductors and halides, the electrons' coupling lay within 20% of the value that follows from measurements in five (listed by Devreese, arXiv:cond-mat/0004497) and was half of it in CuCl (whose measured phonon we took from memory), and holes, edges of d or f bands and compounds of Pb, Bi or Po weren't tested."}, "notes": ["Spin–orbit coupling is left out. Where the edge is made of the p, d or f levels of Pb, it can change a mass severalfold, and the other values change with the mass.", "Masses are in electron masses, at the polar phonons' energy from each band edge, and α is the Fröhlich coupling. The model leaves out short-range forces, which can trap a carrier whatever its α.", "Here k is in the reciprocal vectors of the cell that is given.", "The remaining notes are on the crystal's structure and ground state.", "The gap in r²SCAN+rVV10 is typically 20 to 30% too narrow, by our tests.", "With spin–orbit coupling a gap in r²SCAN+rVV10 is usually too narrow, so it needn't be nearer the real one than the gap without."], "values": {"electron_frohlich_coupling": 1.49, "electron_polaron_binding_meV": 60, "electron_polaron_mass_m_e": 0.45, "hole_frohlich_coupling": null, "hole_polaron_binding_meV": null, "hole_polaron_mass_m_e": null, "mean_longitudinal_polar_phonon_meV": 40}, "structure": {"cell": {"a": 5.93, "b": 5.508, "c": 4.706}, "sites": [["Pb", "4d", 0.2298, 0.0109, 0.25], ["O", "4d", 0.133, 0.407, 0.25]], "relaxed_in": "r²SCAN+rVV10", "starting_structure": "a measured one from the Crystallography Open Database"}, "ground_state": {"method": "r²SCAN+rVV10", "program": "dft", "energy_above_hull_meV_per_atom": 0, "magnetic_order": "none"}, "notes_on_the_results": {"notes": ["ε∞ is 6.21 and ε₀ is 75.1, and 1/ε∞ − 1/ε₀, as a mean over directions, is 0.133. The longitudinal polar modes that screen most lie between 18 and 64 meV. One mean stands for them only roughly.", "Electrons, at a point near k = (0.49, 0.44, 0.37): the conductivity mass is 0.34, and α uses ⟨√m⟩² = 0.35. Summed over the polar modes, α is 1.49, and with a mean phonon of 40 meV the length √(ħ/2mω) is 16.6 Å. The polaron is bound by 60.4 meV, and its mass is 0.45.", "Holes, at Γ: the conductivity mass is 5.9, and α uses ⟨√m⟩² = 7.1. Summed over the polar modes, α is 6.72, and with a mean phonon of 41 meV the length √(ħ/2mω) is 3.6 Å. The polaron is bound by 317 meV, and its mass is 170. With the band's anisotropy, the coupling is taken to add to the polaron's mass as α = 7.86 would in a round band. By direction and band, the masses run from about 3.3 to 29 or more, so one mass stands for them only roughly. The polaron's binding and mass are unsure, since so strongly coupled a carrier may well trap itself and hop, which a large polaron's model doesn't describe. None of these numbers for the holes counts as a value, since in r²SCAN+rVV10 another valley, or a flat stretch of the band, lies within 0.05 eV of their edge, and the model leaves that out."]}, "run_times": {"this_property": ["r²SCAN+rVV10 finite-difference Γ-point phonons with their ground state (8 atoms, 96 k-points): 1.9 min on 16 vCPUs (AMD EPYC).", "r²SCAN DFPT permittivity and Born charges with their ground state (8 atoms, 96 k-points, 8×8×8 k-mesh for the field's response in a reduced basis): 51 s on 16 vCPUs (AMD EPYC).", "r²SCAN+rVV10 single point with band energies (8 atoms, 72 k-points, bands at 393 k-points): 16 s on 16 vCPUs (AMD EPYC).", "r²SCAN+rVV10 single point with band energies, 4 runs (8 atoms, 72 k-points): from 4 s (bands at 1 k-point) to 7 s (bands at 56 k-points) on 4 vCPUs (AMD EPYC), summing to 21 s.", "Together these used 49 vCPU-minutes."]}}